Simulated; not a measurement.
{"formula": "Pt6Zn3Ga", "space_group": "P2_1/m", "property": "Bader charges", "method": {"name": "r²SCAN, with Bader's analysis of the density", "program": "our DFT code", "known_error": "In our tests on over 100 crystals, our DFT code's and VASP's mean charges of an element differed by 0.01 e in the median, and by about 0.3 e at most, in perchlorates, where our DFT code's match a calculation with all the electrons."}, "notes": ["Sites are numbered by element in the order of the structure's list, and are given only where an element's atoms differ by 0.05 e or more.", "A Bader charge is not an oxidation state: in a salt it's usually smaller, and in an alloy it also counts how the atoms share the space.", "Our own script averages the atoms' charges, and gives any maximum of the density on a bond between two like atoms of a non-metal or metalloid to those atoms.", "Electrons between the atoms, as in an electride, count as an atom's unless the density has a maximum there.", "The values leave out spin–orbit coupling."], "values": {"mean_charges_e": {"Pt": -0.5, "Zn": 0.68, "Ga": 0.95}, "charges_of_unlike_sites_e": {"Pt1": -0.55, "Pt2": -0.55, "Pt3": -0.32, "Pt4": -0.47, "Pt5": -0.58, "Pt6": -0.52}, "mean_basin_volumes_Å3": {"Pt": 17.5, "Zn": 10.2, "Ga": 10.4}}, "structure": {"cell": {"a": 8.386, "b": 3.972, "c": 8.793, "beta": 94.95}, "sites": [["Pt", "2e", 0.0373, 0.25, 0.3988], ["Pt", "2e", 0.2393, 0.25, 0.9979], ["Pt", "2e", 0.3415, 0.25, 0.3038], ["Pt", "2e", 0.4406, 0.25, 0.6035], ["Pt", "2e", 0.6381, 0.25, 0.1824], ["Pt", "2e", 0.8704, 0.25, 0.805], ["Zn", "2e", 0.1564, 0.25, 0.6981], ["Zn", "2e", 0.7478, 0.25, 0.5058], ["Zn", "2e", 0.945, 0.25, 0.1038], ["Ga", "2e", 0.57, 0.25, 0.8849]], "relaxed_in": "r²SCAN", "starting_structure": "a calculated one from the Alexandria database"}, "ground_state": {"method": "r²SCAN", "program": "our DFT code", "energy_above_hull_meV_per_atom": 45, "magnetic_order": "none"}, "run_times": {"this_property": ["Our DFT code, r²SCAN single point with Bader charges (20 atoms, 330 k-points): 45 s on 16 vCPUs (Intel Xeon)."]}}